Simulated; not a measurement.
{"formula": "Cd0.743Zn0.257Te", "space_group": "F-43m", "property": "random alloy", "of": {"alloy": "Cd1-xZnxTe", "x": 0.257}, "method": {"name": "r²SCAN+rVV10 on a special quasirandom cell of 70 atoms, at 0 K and without the entropy of mixing; the gap is HSE06's without spin–orbit coupling, self-consistent on one k-point, plus what a dense mesh adds in the end members, and with degenerate band edges averaged", "program": "The DFT code, and icet 4.0 for the arrangement", "known_error": "In our tests on 14 alloys of tetrahedral semiconductors, the gap (with spin–orbit coupling, where that was calculated) was on average 0.2 eV narrower than the measured one (mostly at low temperature); outside the nitrides the bowing was on average 0.1 eV off, and usually too small; and six alloys' interaction parameters lay on average 0.03 eV from those fitted to phase diagrams, usually above."}, "notes": ["The gap with spin–orbit coupling is HSE06's, less the 0.26 eV that the coupling takes from the end members' gaps in r²SCAN+rVV10, in proportion.", "The distances are means over each shared site's 4 nearest atoms.", "The formation energy is relative to hcp Cd, hcp Zn and trigonal Te.", "Our list of phases has no other structure of this formula, so none was compared."], "values": {"band_gap_eV": 1.71, "band_gap_with_spin_orbit_eV": 1.45, "gap_type": "direct", "valence_top_at": "Γ", "conduction_bottom_at": "Γ", "bowing_at_this_x_eV": 0.27, "end_members_gaps_in_this_structure_eV": {"CdTe": 1.57, "ZnTe": 2.32}, "mixing_energy_meV_per_atom": 6.8, "interaction_parameter_eV_per_shared_site": 0.071, "formation_energy_eV_per_atom": -0.514, "density_g_per_cm3": 5.77, "volume_Å3_per_atom": 32.8, "volume_above_vegards_law_percent": -0.3, "mean_nearest_neighbour_distances_Å": {"Cd–Te": 2.82, "Zn–Te": 2.66}}, "structure": {"cell": {"a": 6.402}, "sites": [[{"Cd": 0.743, "Zn": 0.257}, "4a", 0, 0, 0], ["Te", "4c", 0.25, 0.25, 0.25]], "relaxed_in": "r²SCAN+rVV10", "starting_structure": "one between the relaxed CdTe and ZnTe, both begun in the structure of CdTe, which is a measured one from the Crystallography Open Database"}, "ground_state": {"method": "r²SCAN+rVV10", "program": "dft", "energy_above_hull_meV_per_atom": 7}, "notes_on_the_results": {"notes": ["The structure is the supercell's average, in CdTe's symmetry, and the atoms lie up to 0.25 Å from its sites. A learned potential took the relaxation's first steps, and DFT finished it."]}, "run_times": {"this_property": ["r²SCAN+rVV10 single point, 7 runs (2 atoms): from 3 s (8×8×8 k-mesh) to 13 s (5×5×5 k-mesh) on 4 vCPUs, summing to 52 s.", "r²SCAN+rVV10 relaxation, 2 runs (2 atoms): 12 s (5×5×5 k-mesh, 5 steps) and 14 s (6×6×6 k-mesh, 4 steps) on 4 vCPUs (Intel Xeon).", "r²SCAN+rVV10 relaxation (70 atoms, 2×2×2 k-mesh, 4 steps): 16 min on 16 vCPUs (Intel Xeon).", "r²SCAN+rVV10 single point with band energies, 6 runs (2 atoms): from 2 s (5×5×5 k-mesh, bands at 2 k-points) to 11 s (35 k-points, bands at 5 k-points) on 4 vCPUs, summing to 34 s.", "r²SCAN+rVV10 single point with band energies (70 atoms, 1 k-point, bands at 5 k-points): 3.3 min on 16 vCPUs (AMD EPYC).", "r²SCAN+rVV10+SOC single point with band energies, 4 runs (2 atoms): from 8 s (35 k-points, bands at 5 k-points) to 15 s (5×5×5 k-mesh, bands at 6 k-points) on 4 vCPUs, summing to 49 s.", "The learned potential PET-MAD, first guess at the structure, which DFT may not use (2 atoms): 9 s on 4 vCPUs (Intel Xeon).", "The learned potential PET-MAD, relaxations of the shaken end members, with the choice of their supercell (70 atoms): 24 s on 4 vCPUs (Intel Xeon).", "HSE06 single point with band energies, 4 runs (2 atoms, bands at 5 k-points): from 10 s (6×6×6 k-mesh) to 15 s (35 k-points) on 16 vCPUs, summing to 48 s.", "icet and the learned potential PET-MAD, search for a special quasirandom structure, and its relaxation to start DFT from (70 atoms): 21 s on 4 vCPUs (AMD EPYC).", "HSE06 single point with unfolded bands (70 atoms, 1 k-point, bands at 2 k-points): 10 min on 32 vCPUs (AMD EPYC).", "Together these used 11 vCPU-hours.", "Of these, the runs added for a random alloy's supercell used 11 vCPU-hours.", "Its runs, timed or not, include those on its pure end members."]}}